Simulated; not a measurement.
{"formula": "Pd6Au2Bi", "space_group": "C2/m", "property": "orbital make-up of the electronic states", "method": {"name": "r²SCAN, with Löwdin's projections of the states", "program": "our DFT code", "known_error": "In our tests on 61 crystals, our DFT code and VASP agreed within 0.05 eV on a centre and 1 point on a share nine times in ten, but another choice of orbitals often changes a share by 10 to 60% of itself, and typically moves a centre by 0.1 eV, or by 0.3 for an early metal's d and 0.7 for a metal's p."}, "notes": ["Our DFT code projects the states on free atoms' orbitals, made orthogonal by Löwdin's method, and our own script averages over energy, so counts and shares are approximate.", "A shell's centre is the mean energy of the middle 80% of its filled states, over all its element's atoms, and its marks are the means around their 10% and 90% points. Its count includes its share of the bonds, so a formally empty shell has one too.", "Energies are from the Fermi level, and states are counted down to −12 eV, or −17 for Bi 6s and Bi 6p. A shell may have gaps between its marks, so its centre is a mean and needn't be a level. Weight in a distant band can pull a mark far out, and the centre too.", "Densities of states are of both spins, and are converged to about 5%, except beside narrow peaks and in dips. Those at the Fermi level are averaged over about 0.1 eV, so beside a steep edge they take in its tail.", "The rest of the states lies in shells that aren't named, such as most elements' outer s, or in no orbital, as between the atoms. Most metals' empty p shells aren't projected on, so their neighbours' counts and shares take in part of that weight.", "These states are calculated without spin–orbit coupling, which would split Au 5d and Bi 6p."], "values": {"filled_shells": {"Pd 4d": {"electrons_per_atom": 9.4, "centre_eV": -2.38, "lower_mark_eV": -4.7, "upper_mark_eV": -0.6}, "Au 5d": {"electrons_per_atom": 9.7, "centre_eV": -4.25, "lower_mark_eV": -5.4, "upper_mark_eV": -1.7}, "Bi 6s": {"electrons_per_atom": 1.8, "centre_eV": -11.26, "lower_mark_eV": -12.5, "upper_mark_eV": -2.4}, "Bi 6p": {"electrons_per_atom": 3.0, "centre_eV": -4.56, "lower_mark_eV": -6.6, "upper_mark_eV": -1.3}}, "states_at_the_fermi_level_per_eV_per_atom": 0.47, "mean_states_per_eV_per_atom_in_ranges_from_the_fermi_level": {"−1.5 to 0 eV": 1.42, "−0.3 to 0 eV": 0.69, "0 to 0.3 eV": 0.44, "0 to 1.5 eV": 0.36}, "shares_at_the_fermi_level_percent": {"Pd 4d": 69, "Bi 6p": 9, "Au 5d": 5, "Bi 6s": 2, "the rest": 15}, "states_at_the_fermi_level_per_eV_per_atom_of_its_element": {"Pd 4d": 0.49, "Au 5d": 0.099, "Bi 6s": 0.07, "Bi 6p": 0.4}}, "structure": {"cell": {"a": 8.862, "b": 4.14, "c": 8.489, "beta": 106.48}, "sites": [["Pd", "4i", 0.0104, 0, 0.339], ["Pd", "4i", 0.3392, 0, 0.4462], ["Pd", "4i", 0.3415, 0, 0.1152], ["Au", "4i", 0.3143, 0, 0.7587], ["Bi", "2a", 0, 0, 0]], "relaxed_in": "r²SCAN", "starting_structure": "a calculated one from the Alexandria database"}, "ground_state": {"method": "r²SCAN", "program": "our DFT code", "energy_above_hull_meV_per_atom": 48, "magnetic_order": "none"}, "notes_on_the_results": {"notes": ["Within 1.5 eV of the Fermi level the density of states, per eV and atom and averaged over about 0.1 eV, is highest (1.85) at −0.70 eV. Within 1.5 eV of the Fermi level it is lowest (0.28) at +1.05 eV."]}, "run_times": {"this_property": ["Our DFT code, r²SCAN single point with density of states (9 atoms, 500 k-points, 2,592-point k-mesh for the density of states): 43 s on 16 vCPUs (AMD EPYC)."]}}